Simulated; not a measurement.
{"material": "amorphous Al₅₆K₂₆Y₁₈ oxide", "family": "silicate glasses and oxynitrides", "design": {"base": "Al", "second": "Y", "second_percent": 18, "third": "K", "third_percent": 26, "fourth": null, "fourth_percent": 0, "nitrogen": 0}, "nominal_atomic_percent": {"Al": 25.0, "K": 11.61, "O": 55.36, "Y": 8.04}, "method": "One cell of this glass, which learned potentials quenched from the melt and DFT then relaxed. One cell's values scatter about the glass's. Springs kept the hot anions from pairing. So fast a quench leaves more disorder than a real glass has, and the composition may really crystallise or unmix. VASP then calculated the cells in r²SCAN+rVV10 at one k-point, without spin. A cell counts as relaxed if no force is over 0.15 eV/Å. A learned potential proposes how the ions follow a strain or a field, and directions in which it slides are pinned. That can leave one cell's modulus a fifth too high. The moduli are Voigt's averages, an upper bound. Neighbours are counted within 1.32 times the cation's usual distance to its three nearest anions, and their means are over the cations. The mean bond length averages each kind of bond's median. The formation energy is from the elements' crystals and molecules, whose runs had their own cutoff and k-meshes, with no correction. The electrons' responses are plain r²SCAN's. The spectrum is of independent electrons on a finer mesh, with the empty bands raised by HSE06's shift. Tauc's line is fitted where α is 30,000 to 200,000 per cm, and no gap is given where it ends well below the cells' lowest transitions. The index is at 633 nm, from ε∞ in a finite field, with that spectrum's dispersion.", "check_against_measurements": {"summary": "Against measurements on dense films and bulk glasses of oxides and oxynitrides, this method's mean error, and its root-mean-square error in a change, were: density 1% low and 5% (45 cases); Young's modulus 18% low and 21% (29 cases); index 1% high and 3% (34 cases); dielectric constant κ 3% low and 37% (76 cases); Tauc gap 13% low and 23% (31 cases, and 1 with no value). Over amorphous materials of all sorts, they were 1% high and 2% for 50 bond lengths, and 1% high and 13% for 53 coordination numbers. No formation energy or thermal conductivity was compared.", "properties": {"density": {"bar": "met", "least_change_taken_as_resolved": "12%"}, "Young's modulus": {"bar": "missed, with an error in a change of 21% (23% among films), against a bar of 11% and 64% for predicting no change", "least_change_taken_as_resolved": "26%"}, "refractive index": {"bar": "missed, with an error in a change of 4.1% among films, against a bar of 3.5% and 19% for predicting no change", "least_change_taken_as_resolved": "7%"}, "dielectric constant κ": {"bar": "missed, with an error in a change of 37% (45% among films), against a bar of 15% and 90% for predicting no change", "least_change_taken_as_resolved": "45%"}, "Tauc gap": {"bar": "missed, with an error in a change of 23%, against a bar of 9% and 39% for predicting no change", "least_change_taken_as_resolved": "26%"}, "mean bond length": {"bar": "missed, with an error in a change of 2.7% among films, against a bar of 2% and 22% for predicting no change", "least_change_taken_as_resolved": "4%"}, "mean coordination number": {"bar": "missed, with an error in a change of 13% (15% among films), against a bar of 10% and 69% for predicting no change", "least_change_taken_as_resolved": "17%"}}}, "atoms_in_the_cell": {"Al": 26, "K": 12, "O": 57, "Y": 8}, "density_g_per_cm3": 2.949, "youngs_modulus_gpa": 56.434, "mean_coordination": 4.935, "mean_bond_length_angstrom": 2.216, "formation_energy_ev_per_atom": -3.103, "static_dielectric_constant": 8.214, "refractive_index": 1.625, "tauc_gap_ev": 5.322, "bulk_modulus_gpa": 41.053, "shear_modulus_gpa": 22.203, "electronic_dielectric_constant": 2.589, "hse06_gap_between_levels_at_gamma_ev": 4.515, "failures": [], "structure_from_the_learned_potential": {"cubic_cell_side_angstrom": 11.645, "positions_angstrom": {"Al": [[5.05, 5.212, 9.77], [10.696, 6.263, 10.3], [2.764, 0.79, 4.493], [8.01, 4.768, 10.099], [9.278, 6.655, 6.437], [5.855, 1.822, 4.019], [5.3, 10.727, 5.155], [10.264, 5.057, 4.051], [3.387, 11.638, 10.362], [9.812, 4.608, 0.913], [1.371, 11.081, 1.526], [4.437, 3.63, 2.022], [8.288, 7.795, 8.966], [4.534, 6.459, 1.057], [10.884, 1.796, 7.558], [0.427, 10.952, 5.795], [0.624, 2.708, 5.547], [10.46, 3.126, 10.123], [10.39, 10.933, 2.99], [7.31, 11.19, 3.063], [0.165, 5.002, 7.882], [10.931, 8.245, 4.486], [5.489, 9.051, 2.404], [4.514, 2.723, 11.36], [2.92, 6.713, 7.517], [2.809, 8.653, 1.481]], "K": [[0.74, 2.475, 1.928], [2.079, 5.542, 3.81], [8.729, 10.485, 6.725], [1.945, 5.595, 10.861], [0.125, 11.089, 10.145], [7.793, 3.628, 7.143], [7.079, 4.875, 3.376], [5.963, 7.685, 6.048], [2.005, 2.857, 8.943], [8.363, 10.372, 11.111], [7.926, 2.138, 0.861], [4.002, 3.971, 6.038]], "O": [[0.318, 1.15, 6.308], [5.711, 3.385, 0.814], [0.037, 3.441, 7.089], [5.446, 6.19, 11.21], [10.398, 9.178, 3.077], [8.939, 6.36, 9.906], [0.134, 7.508, 9.882], [11.158, 6.61, 3.692], [10.741, 6.243, 7.359], [2.169, 2.441, 4.799], [2.344, 11.591, 0.155], [9.347, 1.565, 6.81], [6.964, 9.869, 1.994], [1.224, 9.34, 1.22], [0.665, 9.081, 5.175], [9.017, 5.411, 5.237], [4.209, 6.49, 8.788], [6.986, 11.039, 4.797], [3.76, 5.21, 1.912], [11.13, 1.771, 9.271], [3.897, 10.076, 9.749], [10.48, 3.146, 0.22], [6.148, 0.825, 2.564], [7.337, 2.414, 4.686], [6.942, 8.272, 10.086], [6.57, 4.76, 9.156], [4.573, 9.982, 6.54], [11.319, 4.671, 9.592], [2.201, 8.31, 7.647], [4.202, 9.777, 1.398], [0.372, 10.472, 7.515], [2.397, 0.179, 2.842], [8.189, 4.986, 0.241], [9.307, 8.262, 0.55], [9.473, 9.046, 8.804], [4.897, 9.423, 4.014], [2.549, 0.542, 8.978], [5.809, 7.37, 1.905], [8.896, 0.239, 2.855], [4.716, 0.996, 11.016], [8.842, 3.364, 9.602], [11.091, 3.44, 4.444], [10.761, 11.409, 4.64], [11.391, 11.597, 1.722], [9.509, 4.511, 2.591], [7.906, 7.026, 7.444], [3.515, 6.702, 5.858], [4.563, 0.72, 4.746], [1.856, 5.354, 7.791], [4.009, 3.862, 10.148], [3.367, 2.504, 1.15], [3.363, 7.532, 0.242], [10.926, 5.893, 0.401], [4.9, 3.24, 3.639], [2.223, 11.118, 5.517], [9.846, 8.197, 5.832], [2.72, 7.879, 3.015]], "Y": [[11.114, 7.889, 1.452], [4.709, 8.198, 10.127], [9.355, 1.68, 4.698], [11.446, 8.399, 7.881], [2.883, 8.678, 4.994], [7.562, 7.167, 0.325], [4.216, 0.379, 1.531], [2.759, 10.475, 7.724]]}}, "structure_relaxed_by_dft": {"cubic_cell_side_angstrom": 11.63, "positions_angstrom": {"Al": [[5.049, 5.212, 9.751], [10.676, 6.274, 10.298], [2.758, 0.769, 4.469], [8.0, 4.766, 10.105], [9.233, 6.642, 6.418], [5.839, 1.805, 4.019], [5.285, 10.69, 5.146], [10.235, 5.026, 4.069], [3.414, 0.042, 10.319], [9.803, 4.613, 0.939], [1.377, 11.114, 1.479], [4.437, 3.628, 2.027], [8.262, 7.779, 8.949], [4.527, 6.444, 1.048], [10.881, 1.772, 7.571], [0.422, 10.932, 5.812], [0.622, 2.688, 5.552], [10.454, 3.119, 10.131], [10.399, 10.925, 2.991], [7.31, 11.164, 3.06], [0.144, 5.0, 7.865], [10.9, 8.211, 4.479], [5.481, 9.034, 2.396], [4.546, 2.722, 11.349], [2.918, 6.702, 7.501], [2.786, 8.653, 1.454]], "K": [[0.77, 2.52, 1.956], [2.067, 5.526, 3.823], [8.692, 10.466, 6.722], [1.948, 5.587, 10.818], [0.116, 11.001, 10.159], [7.764, 3.59, 7.147], [7.048, 4.885, 3.374], [5.978, 7.646, 5.94], [1.968, 2.887, 8.994], [8.35, 10.392, 11.024], [7.949, 2.156, 0.924], [3.992, 3.93, 6.059]], "O": [[0.338, 1.134, 6.322], [5.728, 3.406, 0.828], [0.033, 3.426, 7.094], [5.443, 6.2, 11.186], [10.448, 9.167, 3.056], [8.923, 6.356, 9.894], [0.139, 7.514, 9.87], [11.131, 6.572, 3.716], [10.717, 6.246, 7.321], [2.154, 2.415, 4.776], [2.344, 0.021, 0.111], [9.342, 1.537, 6.822], [6.963, 9.841, 1.991], [1.233, 9.381, 1.12], [0.617, 9.027, 5.261], [8.978, 5.37, 5.246], [4.193, 6.473, 8.774], [6.969, 10.989, 4.783], [3.752, 5.204, 1.917], [11.132, 1.758, 9.286], [3.826, 10.062, 9.757], [10.482, 3.158, 0.241], [6.148, 0.816, 2.561], [7.323, 2.382, 4.688], [6.924, 8.283, 10.07], [6.571, 4.76, 9.152], [4.58, 9.953, 6.544], [11.289, 4.679, 9.578], [2.213, 8.3, 7.637], [4.199, 9.751, 1.382], [0.387, 10.477, 7.544], [2.408, 0.176, 2.81], [8.186, 5.007, 0.261], [9.32, 8.279, 0.511], [9.464, 9.015, 8.771], [4.866, 9.394, 4.0], [2.695, 0.628, 8.881], [5.794, 7.353, 1.911], [8.894, 0.231, 2.868], [4.764, 0.991, 11.006], [8.831, 3.353, 9.618], [11.072, 3.421, 4.457], [10.757, 11.379, 4.647], [11.384, 11.616, 1.726], [9.483, 4.473, 2.61], [7.865, 7.003, 7.438], [3.509, 6.691, 5.838], [4.552, 0.699, 4.74], [1.836, 5.358, 7.769], [4.021, 3.859, 10.144], [3.39, 2.495, 1.144], [3.345, 7.509, 0.243], [10.912, 5.899, 0.415], [4.89, 3.224, 3.644], [2.209, 11.066, 5.474], [9.746, 8.18, 5.767], [2.595, 7.91, 2.999]], "Y": [[11.138, 7.912, 1.406], [4.68, 8.198, 10.102], [9.338, 1.672, 4.71], [11.444, 8.394, 7.855], [2.843, 8.658, 4.993], [7.552, 7.194, 0.329], [4.229, 0.373, 1.509], [2.777, 10.477, 7.713]]}}, "run_times": ["melt and quench on the learned potential PET-MAD-S 1.6 (with VASP's single points, to correct its pressure), 6 runs (98 to 103 atoms): 5,732 to 8,057 s each on 4 vCPUs (AMD EPYC).", "r²SCAN+rVV10 relaxation in VASP, 6 runs (98 to 103 atoms): 249 to 2,153 s each on 16 vCPUs (AMD EPYC, Intel Xeon).", "r²SCAN response to a field in VASP, 4 runs (98 to 103 atoms): 1,553 to 2,829 s each on 16 vCPUs (AMD EPYC).", "r²SCAN+rVV10 force constants in VASP, 4 runs (98 to 103 atoms): 461 to 992 s each on 16 vCPUs (AMD EPYC, Intel Xeon).", "r²SCAN+rVV10 elastic constants in VASP, 6 runs (98 to 103 atoms): 548 to 1,724 s each on 16 vCPUs (AMD EPYC, Intel Xeon).", "HSE06 levels in VASP, 4 runs (98 to 103 atoms): 201 to 300 s each on 16 vCPUs (AMD EPYC).", "r²SCAN optical spectrum in VASP, 4 runs (98 to 103 atoms): 582 to 1,335 s each on 16 vCPUs (AMD EPYC)."]}